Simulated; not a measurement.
{"series": "Bi adatoms on faces of Pd", "what_changes": "the face", "about": "These values are gathered from the members' own records, and the series may have further members that aren't given here. A pair of members is compared in the methods that have both. The methods disagree on it if two put it in opposite orders, each by more than any stated margin, and it's otherwise too close to tell if one is within that margin. Signs are counted likewise. A percentage is null where the mean size is within the margin. Agreement between methods doesn't show that they're right.", "quantities": [{"quantity": "barrier for hopping, in the easiest direction, in eV", "methods_and_checks": ["Plane-wave PAW in the DFT code. Sites and paths were searched on a learned potential that was corrected to each member's first method, and were converged in every semilocal one, while any hybrid's values are single points. A barrier for hopping is the highest saddle on the lowest route that was found from the adatom's lowest site to a copy of it, less that site's energy. On flat faces, mostly of metals, r²SCAN+rVV10's barriers have a median error of 26% against 87 measurements, which misses our mark of 20%."], "members": [{"member": "Pd(100)", "note": "Its own record lists a doubt.", "PBEsol": 1.035, "r²SCAN+rVV10": 1.027, "RPBE": 0.921}, {"member": "Pd(111)", "note": "Its own record lists a doubt.", "PBEsol": 0.119, "r²SCAN+rVV10": 0.119, "RPBE": 0.104}], "agreement": {"margin": 0.02, "all methods": {"on_each_member's_sign": {"agree": 2, "disagree": 0}, "on_each_pair's_order": {"agree": 1, "disagree": 0}}, "r²SCAN+rVV10 against PBEsol": {"on_each_member's_sign": {"agree": 2, "disagree": 0}, "on_each_pair's_order": {"agree": 1, "disagree": 0}, "mean_difference": -0.004, "mean_absolute_difference_as_percent_of_the_mean_size": 0.7, "mean_absolute_difference_in_changes_between_members_as_percent_of_their_mean_size": 0.9}, "RPBE against PBEsol": {"on_each_member's_sign": {"agree": 2, "disagree": 0}, "on_each_pair's_order": {"agree": 1, "disagree": 0}, "mean_difference": -0.0645, "mean_absolute_difference_as_percent_of_the_mean_size": 11.2, "mean_absolute_difference_in_changes_between_members_as_percent_of_their_mean_size": 10.8}}}, {"quantity": "adsorption energy, in eV", "methods_and_checks": ["Plane-wave PAW in the DFT code. Sites and paths were searched on a learned potential that was corrected to each member's first method, and were converged in every semilocal one, while any hybrid's values are single points. An adsorption energy is from the clean slab and the free atom, and is negative where the atom binds. Against 26 measured adsorption energies of metal atoms, nearly all on metals, r²SCAN+rVV10's median error is 26% (0.53 eV; always guessing the measured median gives 15%), and it binds too strongly in 21. That misses our mark of 10%."], "members": [{"member": "Pd(100)", "note": "Its own record lists a doubt.", "PBEsol": -5.251, "r²SCAN+rVV10": -4.82, "RPBE": -4.058}, {"member": "Pd(111)", "note": "Its own record lists a doubt.", "PBEsol": -4.701, "r²SCAN+rVV10": -4.287, "RPBE": -3.598}], "agreement": {"margin": 0.02, "all methods": {"on_each_member's_sign": {"agree": 2, "disagree": 0}, "on_each_pair's_order": {"agree": 1, "disagree": 0}}, "r²SCAN+rVV10 against PBEsol": {"on_each_member's_sign": {"agree": 2, "disagree": 0}, "on_each_pair's_order": {"agree": 1, "disagree": 0}, "mean_difference": 0.422, "mean_absolute_difference_as_percent_of_the_mean_size": 8.5, "mean_absolute_difference_in_changes_between_members_as_percent_of_their_mean_size": 3.1}, "RPBE against PBEsol": {"on_each_member's_sign": {"agree": 2, "disagree": 0}, "on_each_pair's_order": {"agree": 1, "disagree": 0}, "mean_difference": 1.15, "mean_absolute_difference_as_percent_of_the_mean_size": 23.1, "mean_absolute_difference_in_changes_between_members_as_percent_of_their_mean_size": 16.4}}}]}